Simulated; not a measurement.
{"formula": "Ca2IrPtN", "space_group": "P4/mmm", "property": "plasma frequency and Fermi velocity", "method": {"name": "r²SCAN", "program": "The DFT code and BoltzTraP2 26.3.1", "known_error": "In our tests on 28 metals, its plasma frequencies missed the measured ones by 13% in the median and were mostly too high, most of all in the magnets Fe and FeSn, at 1.7 and 2.6 times the measured."}, "notes": ["BoltzTraP2 interpolated the bands from 504 irreducible k-points. The sums over the Fermi surface are at 300 K, without spin–orbit coupling. The plasma frequency is Drude's, unscreened. All electrons are taken to have one mean free path λ, which isn't calculated. Correlations that make electrons heavier are left out."], "values": {"plasma_frequency_eV": 4.41, "rms_fermi_velocity_1e5_m_per_s": 7.11, "resistivity_times_mean_free_path_1e-16_ohm_m2": 19.2, "lowest_plasma_frequency_eV": 2.15, "highest_plasma_frequency_eV": 7.02, "resistivity_times_mean_free_path_along_best_axis_1e-16_ohm_m2": 8.12, "resistivity_times_mean_free_path_along_worst_axis_1e-16_ohm_m2": 60.0}, "structure": {"cell": {"a": 5.005, "c": 3.703}, "sites": [["Ca", "2e", 0, 0.5, 0.5], ["Ir", "1a", 0, 0, 0], ["Pt", "1c", 0.5, 0.5, 0], ["N", "1b", 0, 0, 0.5]], "relaxed_in": "r²SCAN", "starting_structure": "a calculated one from the Alexandria database"}, "ground_state": {"method": "r²SCAN", "program": "dft", "energy_above_hull_meV_per_atom": 70, "magnetic_order": "none"}, "notes_on_the_results": {"notes": ["The plasma frequency is 2.15 eV in the ab plane and 7.02 along c, with a root mean square of 4.41. On their own k-mesh, these sums have 0.27 states per eV and atom at the Fermi level.", "The resistivity times λ is 60.0 × 10⁻¹⁶ Ω m² in the ab plane and 8.12 along c, with a harmonic mean of 19.2."]}, "run_times": {"this_property": ["r²SCAN single point with band energies, 4 runs (5 atoms, 448 k-points): from 10 s (bands at 90 k-points) to 16 s (bands at 320 k-points) on 4 vCPUs (AMD EPYC), summing to 52 s.", "r²SCAN single point with band energies (5 atoms, 448 k-points, bands at 504 k-points): 8 s on 16 vCPUs (AMD EPYC).", "BoltzTraP2, band interpolation and Boltzmann transport, 3 runs (5 atoms, 6 bands): from 8 s (90 irreducible k-points) to 10 s (504 irreducible k-points) on 4 vCPUs (Intel Xeon), summing to 27 s.", "Together these used 7.4 vCPU-minutes."]}}